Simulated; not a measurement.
{"formula": "Ca3Ag3Au2", "space_group": "P-62m", "property": "optical response and colour of a metal", "method": {"name": "r²SCAN", "program": "dft", "known_error": "In our tests on 21 metals, its reflectance near 633 nm missed the measured one by 4 percentage points in the median, but by 19 to 28 in copper, TiN and AuAl₂, and in an earlier test by 38 in VN."}, "notes": ["The spectrum is that of independent particles, without local fields or spin–orbit coupling. The free electrons' damping isn't calculated, but taken as 0.1 eV. The transitions between bands are smeared by 0.1 eV, and their lifetimes, which would smooth peaks and dips, are left out.", "A reflectance is a flat surface's at normal incidence, and the colour is that of its mirror reflection in daylight. They and ε are means over polarisations. The film is free-standing and has that mean ε, and the sunlight is AM1.5G. The sphere is far smaller than the wavelength, and a value for a range is a mean over photon energy.", "r²SCAN puts the filled d bands of Ag and Au too high, so any transitions from them begin too low, in a true metal by some tenths of an eV.", "The lowest plasmon is taken as the first energy at which ε₁ rises through zero with an ε₂ under 2, or under 5 if that zero is sharp. The strongest peak of energy loss can lie far higher. Over 8 eV ε₁ often grazes zero, so the plasmon can be many eV wide, and another zero could have counted. Its energy hasn't been tested against measurement."], "structure": {"cell": {"a": 7.345, "c": 4.005}, "sites": [["Ca", "3f", 0.3886, 0, 0], ["Ag", "3g", 0.7702, 0, 0.5], ["Au", "2d", "1/3", "2/3", 0.5]], "relaxed_in": "r²SCAN", "starting_structure": "a calculated one from the Alexandria database"}, "values": {"unscreened_plasma_energy_of_free_electrons_eV": 4.64, "least_unscreened_plasma_energy_over_polarisations_eV": 4.39, "polarisation_of_plasmon_and_onset": "none, as they are those of the mean ε", "lowest_plasmon_eV": 9.0, "interband_onset_eV": null, "reflectance_percent": {"450 nm": 61, "550 nm": 70, "633 nm": 67, "650 nm": 67}, "permittivity_at_633_nm": {"ε1": -11, "ε2": 9.4}, "interband_ε2": {"0.5 eV": 53, "0.75 eV": 34, "1 eV": 28, "1.25 eV": 31, "1.5 eV": 21, "2 eV": 9.0, "3 eV": 4.4, "5 eV": 3.5}, "plasmonic_quality_−ε1/ε2_at_633_nm": 1.2, "colour_CIELAB": {"L*": 86, "a*": -1, "b*": 7, "C*": 7}, "sunlight_absorbed_by_an_opaque_piece_percent": 31, "daylight_through_a_10_nm_film_percent": 44, "width_of_hyperbolic_range_eV": 0.0, "absorption_of_a_small_sphere_in_water_um2_per_um3": {"400 to 700 nm": 33, "700 to 1350 nm": 6.5}, "mean_interband_ε2_from_800_to_2500_nm": 32}, "ground_state": {"method": "r²SCAN", "program": "dft", "energy_above_hull_meV_per_atom": 20, "magnetic_order": "none"}, "notes_on_the_results": {"notes": ["The free electrons' plasma energy is 4.64 eV (4.8 across c and 4.4 along c). The mean ε₁ first rises through zero at 4.08 eV, but with an ε₂ of 2.8 that is too damped to count as a plasmon. With such a loss a zero counts only if its width is under a fifth of its energy, and this one's width is 1.38 eV. The lowest zero that is sharp, or has little loss, is the plasmon at 9.00 eV.", "Up to 8 eV, the mean ε₂ of the transitions between bands has a local peak of 4.7 at 5.4 eV. It is already over 1 at 0.3 eV, the lowest energy that is looked at, so no onset is given. A clear window, in which it stays under 1 just above the plasmon, is looked for only where the plasmon lies under 5 eV.", "At 633 nm, by axis, ε is −18 + 9.5i across c and 0.80 + 9.3i along c. Depending on the polarisation, it reflects 81% across c and 39% along c, a contrast of 42 points.", "Between 0.5 and 5 eV, a small sphere of it in water absorbs with its most prominent peak at 3.42 eV, where its cross-section for each volume is 97 μm² per μm³ and ε is −2.8 + 3.2i for the polarisation that absorbs most. The sphere's plasmon needs ε₁ near −3.5 and a small ε₂.", "From 3.69 eV to 4.57 eV, ε₁ is negative for one polarisation and positive for another, and that is the widest of several such stretches. But to count as hyperbolic it has to be larger in size than ε₂ in both, and no such range is 0.05 eV wide. Within that stretch it comes nearest at 3.95 eV, where ε is −1.1 + 3.0i across c and 0.96 + 2.6i along c."]}, "run_times": {"this_property": ["r²SCAN single point with independent-particle optics (8 atoms, 396 k-points, 133 bands, k·p interpolation between the k-points): 93 s on 4 vCPUs (AMD EPYC)."]}}